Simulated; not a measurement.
{"material": "bilayer NbS₂Br₂", "family": "bilayers of layered halides, oxides and other crystals", "design": {"layer": "NbS2Br2"}, "joint": "bilayer NbS₂Br₂", "method": "Two layers in vacuum, at 0 K, with their atoms and lattice relaxed in r²SCAN+rVV10 (PAW, 500 eV, and 700 eV for the lattice). They are also pressed up to 1.2 Å closer and relaxed again, and the lower minimum is kept. Stiffnesses are those between the layers' centres of mass, with each plane of atoms free to move as a whole, and that for shear is the mean of two directions. The parted layers keep the joint's lattice. Where a crystal has two unlike gaps that alternate, only one is calculated. Band gaps are found on a k-mesh, where any spin–orbit shift is r²SCAN's, and any shift to HSE06 is interpolated from a mesh that may be coarser. Energies and forces have no spin–orbit coupling or dipole correction. No other stacking, magnetic order or charge-density wave is sought.", "check_against_measurements": {"summary": "The gap was compared with those of 43 bulk crystals (Crystallography Open Database), 36 of them with halogens outermost. On the 40 that gave a value it was 0.02 Å too wide on average, and 0.11 Å off in a change between two of them, against 1.0 Å for predicting none. Only three had gaps under 2 Å, which came out about 0.16 Å too narrow, and without them the error is 0.09 Å against 0.46. All but one had at most 8 atoms in a layer's cell, as only half of the list does. The comparison leaves out hydroxides, which are unchecked, and five layers with pnictogens outermost that had been compared earlier, one of which was 1.1 Å wider than its bulk crystal. The stiffnesses were compared with 13 crystals' each, nearly all from a bulk crystal's elastic constants or vibrations, which needn't be a bilayer's. A change in the shear stiffness was off by a factor of 2.3, against 2.7 for predicting none, and one in the normal stiffness by a factor of 2.6, which is no better than predicting none. Without that same pnictogen the factors are 1.5 and 1.9. The work of separation is unchecked.", "properties": {"gap between the layers": {"bar": "met", "least_change_taken_as_resolved": "0.35 Å"}}, "failed": {"normal stiffness": "an error in a change of 0.96 in the logarithm, against a bar of 0.25 and 0.88 for predicting no change"}}, "start": "The layers began as they lie in a library's structure of the crystal, in space group 2, which a learned potential had relaxed. Their gap began at 2.83 Å. Once relaxed, they were pressed 1.2 Å closer and relaxed again, which led to the same energy, within 0.002 J/m².", "spins": "The calculation has no spin polarisation, since parallel spins didn't lower the energy of one layer, as it began, by over 5 meV a cell.", "k_mesh": [10, 10], "values": {"normal_stiffness_GPa_per_nm": 42.5, "breathing_mode_per_cm": 29.2, "breathing_mode_share_of_rigid_motion": 1.0, "shear_stiffness_GPa_per_nm": 10.4, "shear_modes_per_cm": [14.1, 14.7], "gap_between_outermost_nuclei_angstrom": 2.479, "nearest_atoms": "S–Br", "nearest_distance_angstrom": 3.62, "work_of_separation_J_per_m2": 0.22, "rigid_pull_angstrom_and_J_per_m2": [[-0.3565, 0.0407], [-0.1765, 0.0083], [0.0035, 0.0], [0.1835, 0.0062], [0.3635, 0.0203], [0.5435, 0.0382], [0.7235, 0.057], [0.9035, 0.0753], [1.0835, 0.0923]], "one_layer_as_it_lies_in_the_joint": {"method": "HSE06 plus r²SCAN's spin–orbit shift", "band_gap_eV": 2.62}, "bilayer": {"method": "HSE06 plus r²SCAN's spin–orbit shift", "band_gap_eV": 2.52}}, "structure_before_relaxing": {"lattice_angstrom": [[6.6766, 0.0, 0.0], [-3.2735, 5.8213, 0.0], [0.0, 0.0, 25.92]], "symbols": ["Nb", "Br", "S", "Nb", "Br", "S", "S", "Br", "S", "Br", "Nb", "Br", "S", "Nb", "Br", "S", "S", "Br", "S", "Br"], "positions_angstrom": [[4.127, 0.886, 9.506], [-0.703, 2.269, 7.971], [2.788, 1.485, 7.472], [1.613, 2.35, 9.51], [-0.234, 0.967, 11.045], [3.789, 3.194, 10.398], [1.95, 0.042, 8.618], [1.911, 4.637, 7.974], [2.951, 1.751, 11.544], [0.555, 4.42, 11.042], [0.32, 2.504, 16.41], [2.167, 3.887, 14.875], [-1.019, 3.103, 14.376], [-2.194, 3.968, 16.414], [2.636, 2.585, 17.949], [-0.018, 4.812, 17.302], [4.82, 1.66, 15.522], [1.377, 0.434, 14.878], [-0.856, 3.369, 18.448], [0.022, 0.217, 17.946]], "layer": [0, 0, 0, 0, 0, 0, 0, 0, 0, 0, 1, 1, 1, 1, 1, 1, 1, 1, 1, 1]}, "structure": {"lattice_angstrom": [[6.5632, -0.0091, 0.0], [-3.2258, 5.7176, 0.0], [0.0, 0.0, 25.92]], "symbols": ["Nb", "Br", "S", "Nb", "Br", "S", "S", "Br", "S", "Br", "Nb", "Br", "S", "Nb", "Br", "S", "S", "Br", "S", "Br"], "positions_angstrom": [[4.058, 0.872, 9.681], [-0.695, 2.23, 8.141], [2.727, 1.426, 7.653], [1.596, 2.307, 9.687], [-0.215, 0.944, 11.22], [3.75, 3.169, 10.553], [1.903, 0.01, 8.821], [1.886, 4.548, 8.143], [2.928, 1.747, 11.719], [0.536, 4.348, 11.225], [0.297, 2.454, 16.23], [2.108, 3.817, 14.696], [-1.036, 3.014, 14.198], [-2.165, 3.889, 16.235], [2.588, 2.531, 17.776], [-0.01, 4.752, 17.095], [4.706, 1.583, 15.363], [1.357, 0.413, 14.691], [-0.834, 3.335, 18.264], [0.006, 0.214, 17.773]], "layer": [0, 0, 0, 0, 0, 0, 0, 0, 0, 0, 1, 1, 1, 1, 1, 1, 1, 1, 1, 1]}, "run_times": ["r²SCAN+rVV10 single points, 2 runs (10 atoms): 15 to 64 s each on 16 vCPUs (AMD EPYC).", "r²SCAN+rVV10 relaxation of the lattice in the DFT code, 2 runs (20 atoms): 353 to 786 s each on 16 vCPUs (AMD EPYC, Intel Xeon).", "r²SCAN+rVV10 relaxation, 3 runs (10 to 20 atoms): 27 to 88 s each on 16 vCPUs (AMD EPYC).", "r²SCAN+rVV10 single points, 13 runs (20 atoms): 33 to 696 s each on 16 vCPUs (AMD EPYC, Intel Xeon).", "r²SCAN+rVV10 band edges, 4 runs (10 to 20 atoms): 19 to 46 s each on 16 vCPUs (AMD EPYC, Intel Xeon).", "r²SCAN spin–orbit band edges (10 atoms): 121 s on 16 vCPUs (AMD EPYC).", "HSE06 band edges, 2 runs (10 to 20 atoms): 24 to 278 s each on 16 vCPUs (AMD EPYC).", "r²SCAN spin–orbit band edges (20 atoms): 142 s on 60 vCPUs (Intel Xeon)."]}